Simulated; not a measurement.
{"formula": "Na3SbS4", "space_group": "P-42_1c", "property": "relaxed structure and ground state", "method": {"name": "B3LYP", "program": "dft", "in_general": "The crystal is relaxed with density functional theory in a plane-wave PAW code, using B3LYP, a hybrid functional that was fitted to molecules, with a fifth of exact exchange, with spin. DFT starts from a learned potential's guess (PET-MAD or PET-OMat) where that lies near the starting structure, and from the starting structure too where the guess goes far. A few collinear magnetic orders are tried wherever a moment survives, and the relaxation keeps the starting symmetry unless such an order lowers it. All this is at 0 K, for perfectly ordered crystals, without zero-point energy, spin–orbit coupling, a Hubbard U or long-range dispersion forces. Here r²SCAN relaxes each crystal first and searches its magnetic orders. B3LYP then relaxes it again on a coarser k-mesh, and its energy is corrected to the usual mesh by the change that r²SCAN shows between the two. In HSE06, where we tested it, that leaves an error of about 2 meV per atom in an insulator, and up to 20 in a metal. Where both functionals give a crystal no moments and a gap of over 0.15 eV, and r²SCAN shows that the coarser mesh displaces its structure, that is corrected in the same way."}, "structure": {"cell": {"a": 7.524, "c": 7.675}, "sites": [["Na", "2a", 0, 0, 0], ["Na", "4d", 0, 0.5, 0.248], ["Sb", "2b", 0, 0, 0.5], ["S", "8e", 0.1782, 0.1787, 0.3177]], "relaxed_in": "B3LYP", "starting_structure": "a measured one from the Crystallography Open Database", "before_relaxation": {"space_group": "P-42_1c", "cell": {"a": 7.165, "c": 7.29}, "sites": [["Na", "2a", 0, 0, 0], ["Na", "4d", 0, 0.5, 0.0601], ["Sb", "2b", 0, 0, 0.5], ["S", "8e", 0.1724, 0.2056, 0.3171]]}}, "values": {"volume_Å3_per_atom": 27.15, "density_g_per_cm3": 2.44, "band_gap_eV": 3.36, "magnetic_order": "none"}, "measured": ["The calculation began from the structure of COD 4518779 (Gamo et al., ACS Applied Energy Materials, 2021, doi:10.1021/acsaem.1c00927)."], "notes_on_the_results": {"notes": ["Relaxed Na₃SbS₄: space group P-42_1c, which is within 0.1 Å of space group I-42m, 16 atoms in the primitive cell, 27.15 Å³ per atom, 2.44 g/cm³", "Neighbours: Na1 has 8 S (4 at 3.09 and 4 at 3.70 Å) [NaS₈ triangular dodecahedron]. Na2 has 4 S (2 at 2.81 and 2 at 2.82 Å) [NaS₄, with angles of 92, 158 and 159°]. Sb has 4 S at 2.36 Å [SbS₄ tetrahedron]. S has 1 Sb at 2.36 Å and 4 Na (3 at 2.81 to 3.09 and 1 at 3.70 Å). The shortest Na–Na distance is 3.84 Å and Na–Sb 3.84 Å.", "Elemental Sb couldn't be calculated in B3LYP, so there is no formation energy.", "Magnetism: no moments.", "r²SCAN had relaxed the crystal to 23.34 Å³ per atom.", "Band gap (B3LYP): 3.36 eV. Whether it is direct is left open, since the calculated cell is nearly 2 copies of a smaller one, whose bands it folds together. On this structure r²SCAN's gap is 2.43 eV."]}, "run_times": {"this_calculation": ["r²SCAN single point, 4 runs (16 atoms): from 9 s (3×3×3 k-mesh) to 18 s (5×5×5 k-mesh) on 4 vCPUs (AMD EPYC), summing to 56 s.", "r²SCAN relaxation (16 atoms, 36 k-points, 5 steps): 73 s on 4 vCPUs (AMD EPYC 7R43).", "B3LYP relaxation (16 atoms, 3×3×3 k-mesh, 10 steps): 1.9 min on 16 vCPUs (Intel Xeon).", "r²SCAN single point with band energies, 2 runs (16 atoms, 3×3×3 k-mesh): 8 s (bands at 3 k-points) and 12 s (bands at 24 k-points) on 4 vCPUs (AMD EPYC).", "B3LYP single point with band energies (16 atoms, 3×3×3 k-mesh, bands at 1 k-point): 38 s on 16 vCPUs (AMD EPYC).", "Together these used 51 vCPU-minutes."]}}